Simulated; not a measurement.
{"formula": "Mg2SiO4", "space_group": "Pnma", "property": "point defect", "of": {"defect": "Mn on Mg's site", "site": ["Mg", "4c", 0.2232, 0.25, 0.4913]}, "method": {"name": "HSE06 supercell at one k-point, with the atoms held where r²SCAN left them after a search in PBEsol, and corrected for its size", "program": "VASP 6.6.1, with our DFT code for the band gap and the permittivities, and pydefect 0.10.1 for the correction", "known_error": "Twelve levels of V to Ni in five semiconductors, none an oxide or halide, lay 0.2 eV too near the valence band on average and up to 0.75."}, "notes": ["Where Mn has a partly filled d or f shell, its levels are less sure, since its structures and spins are r²SCAN's, and a hybrid too can misplace such a shell.", "Only the nearest neighbours are listed, so longer bonds may be left out.", "The remaining notes are on the crystal's structure and ground state.", "The gap in r²SCAN is typically 20 to 30% too narrow, by our tests."], "caution": "Some of these results are doubtful; see the notes after them.", "structure": {"cell": {"a": 10.184, "b": 5.974, "c": 4.752}, "sites": [["Mg", "4a", 0, 0, 0], ["Mg", "4c", 0.2232, 0.25, 0.4913], ["Si", "4c", 0.4062, 0.25, 0.9259], ["O", "4c", 0.0535, 0.25, 0.7221], ["O", "4c", 0.4085, 0.25, 0.2659], ["O", "8d", 0.163, 0.5326, 0.2764]], "relaxed_in": "r²SCAN", "starting_structure": "a measured one from the Crystallography Open Database"}, "values": {"host_band_gap_eV": 6.7, "stable_charges": [2, 1, 0], "transition_levels": [{"charges": "+2/+1", "above_valence_band_eV": 0.78, "below_conduction_band_eV": 5.91}, {"charges": "+1/0", "above_valence_band_eV": 2.17, "below_conduction_band_eV": 4.52}]}, "ground_state": {"method": "r²SCAN", "program": "our DFT code", "energy_above_hull_meV_per_atom": 0, "magnetic_order": "none"}, "notes_on_the_results": {"notes": ["Charges from +3 to −1 were calculated, in a supercell of 112 atoms whose images lie 11.2 Å apart. There, at one mean-value k-point, away from Γ, VASP relaxed 28 defect structures with PBEsol, and then, with r²SCAN, the best at each charge that the defect held. A relaxation stops, often at its first step in the second functional, once it is predicted to gain under 4 meV more in the first or 8 meV in the second, and that gain is counted. One that runs out of steps may have up to 50 meV left. The size correction (after Kumagai and Oba) uses a static permittivity of 6.7 to 7.2 by axis. Of two sites it is on the one that is lowest at a charge of +3, by 0.33 eV in PBEsol. Its other charges were started only there, and on another site its levels may differ.", "VASP then ran HSE06 on three of the defect's structures and on the perfect cell, with the atoms held. Those are the states that were stable in r²SCAN or might become so, and the hybrid hasn't tested any other charge. The valence-band top is the perfect cell's highest level, moved by r²SCAN's step from its k-point to the true top, and the gap of 6.7 eV is HSE06's by our DFT code.", "As the Fermi level rises through the gap, the defect's charge goes from +2 to +1, then 0. (+2/+1) lies 0.78 eV above the valence-band top and 5.91 eV below the conduction-band bottom. (+1/0) lies 2.17 eV above the valence-band top and 4.52 eV below the conduction-band bottom. No negative state was found to be stable in the gap.", "Counting from the valence-band top, the study from r²SCAN's energies, in the same gap, has (+2/+1) at 1.44 eV; (+1/0) at 2.61 eV.", "At a charge of +2, with three unpaired electrons and 95% of the atoms' spin on one Mn, it has 6 O at 1.90 to 2.03 Å, where Mg had 6 O at 2.05 to 2.21 Å. At a charge of +1, with four unpaired electrons and 95% of the atoms' spin on one Mn, it has 6 O at 1.92 to 2.23 Å, where Mg had 6 O at 2.05 to 2.21 Å. At a charge of 0, with five unpaired electrons and 96% of the atoms' spin on one Mn, it has 6 O at 2.09 to 2.29 Å, where Mg had 6 O at 2.05 to 2.21 Å.", "HSE06 often makes so wide a gap too narrow, by a few tenths of an eV or, in the widest, by over 2 eV, so levels may lie further from one edge or both than is given, and one just inside the true gap may be missed.", "The remaining notes are on the crystal's structure and ground state.", "Only estimates put some other structures of this formula higher, so one may still be lower. They rest partly on a stored DFT result in ABINIT's r²SCAN, shifted by a fit to the scale of our DFT code's r²SCAN, and partly on structures that a learned potential relaxed, and DFT didn't."]}, "run_times": {"this_property": ["Our DFT code, r²SCAN single point (28 atoms, 36 k-points): 11 s on 4 vCPUs (AMD EPYC).", "Our DFT code, HSE06 single point (28 atoms, 16 k-points): 35 s on 16 vCPUs (AMD EPYC).", "Our DFT code, r²SCAN single point with band energies (28 atoms, 90 k-points, bands at 4 k-points): 19 s on 4 vCPUs (AMD EPYC).", "Our DFT code, r²SCAN DFPT Γ-point phonons, permittivity and Born charges with their ground state (28 atoms, 36 k-points, further k-points of its own for the field's response): 73 s on 16 vCPUs (Intel Xeon).", "pydefect, finite-size charge corrections, 29 runs: 2 to 3 s each on 4 vCPUs, summing to 65 s.", "Its runs, timed or not, include those on the perfect crystal, and the semilocal search for the defect's structures."]}}